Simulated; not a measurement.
{"formula": "InNb3O9", "space_group": "P2_1", "property": "orbital make-up of the electronic states", "method": {"name": "r²SCAN, with Löwdin's projections of the states", "program": "our DFT code", "known_error": "In our tests on 61 crystals, our DFT code and VASP agreed within 0.05 eV on a centre and 1 point on a share nine times in ten, but another choice of orbitals often changes a share by 10 to 60% of itself, and typically moves a centre by 0.1 eV, or by 0.3 for an early metal's d and 0.7 for a metal's p."}, "notes": ["Our DFT code projects the states on free atoms' orbitals, made orthogonal by Löwdin's method, and our own script averages over energy, so counts and shares are approximate.", "A shell's centre is the mean energy of the middle 80% of its filled states, over all its element's atoms, and its marks are the means around their 10% and 90% points. Its count includes its share of the bonds, so a formally empty shell has one too.", "What a shell has below the lowest energy that is counted, as in the 2s bands of N, O and F, is left out, so its count can be short.", "Energies are from the valence-band top, and states are counted down to −12 eV, or −17 for In 5s. A shell may have gaps between its marks, so its centre is a mean and needn't be a level. Weight in a distant band can pull a mark far out, and the centre too.", "The shares of the highest filled and the lowest empty state are means over any states that are degenerate with them. Those within 0.3 eV can differ, since a flatter band nearby can outweigh that state.", "The rest of the states lies in shells that aren't named, such as most elements' outer s, or in no orbital, as between the atoms. Most metals' empty p shells aren't projected on, so their neighbours' counts and shares take in part of that weight.", "These states are calculated without spin–orbit coupling, which would split In 5p.", "The remaining notes are on the crystal's structure and ground state.", "In a wide-gap oxide of Ti, V, Nb, Ta, Mo or W, the gap in r²SCAN is typically 0 to 15% below the measured edge of absorption, by our tests."], "structure": {"cell": {"a": 5.095, "b": 7.496, "c": 8.265, "beta": 91.67}, "sites": [["In", "2a", 0.0255, 0, 0.4447], ["Nb", "2a", 0.0096, 0.1989, 0], ["Nb", "2a", 0.4703, 0.7595, 0.6941], ["Nb", "2a", 0.482, 0.243, 0.7011], ["O", "2a", 0.1183, 0.9743, 0.9759], ["O", "2a", 0.1535, 0.6569, 0.7815], ["O", "2a", 0.1513, 0.2956, 0.7919], ["O", "2a", 0.248, 0.2903, 0.4734], ["O", "2a", 0.2661, 0.6808, 0.4715], ["O", "2a", 0.3224, 0.2919, 0.1246], ["O", "2a", 0.3306, 0.6679, 0.1184], ["O", "2a", 0.3201, 0.988, 0.6512], ["O", "2a", 0.3877, 0.9856, 0.3156]], "relaxed_in": "r²SCAN", "starting_structure": "a calculated one from the Alexandria database"}, "values": {"filled_shells": {"In 5s": {"electrons_per_atom": 0.5, "centre_eV": -4.66, "lower_mark_eV": -5.7, "upper_mark_eV": -1.9}, "In 5p": {"electrons_per_atom": 0.7, "centre_eV": -3.18, "lower_mark_eV": -4.7, "upper_mark_eV": -1.1}, "Nb 4d": {"electrons_per_atom": 2.5, "centre_eV": -3.32, "lower_mark_eV": -4.8, "upper_mark_eV": -1.2}, "O 2p": {"electrons_per_atom": 4.8, "centre_eV": -2.0, "lower_mark_eV": -4.4, "upper_mark_eV": -0.3}}, "shares_within_0.3_eV_of_the_valence_band_top_percent": {"O 2p": 96, "Nb 4d": 2, "the rest": 2}, "shares_within_0.3_eV_of_the_conduction_band_bottom_percent": {"Nb 4d": 66, "In 5s": 17, "O 2p": 13, "In 5p": 1, "the rest": 3}, "shares_of_the_highest_filled_state_percent": {"O 2p": 97, "Nb 4d": 2, "the rest": 1}, "shares_of_the_lowest_empty_state_percent": {"Nb 4d": 63, "In 5s": 22, "O 2p": 12, "In 5p": 1, "the rest": 3}}, "ground_state": {"method": "r²SCAN", "program": "our DFT code", "energy_above_hull_meV_per_atom": 58, "magnetic_order": "none"}, "run_times": {"this_property": ["Our DFT code, r²SCAN single point with density of states (26 atoms, 60 k-points, 616-point k-mesh for the density of states): 94 s on 16 vCPUs (AMD EPYC)."]}}